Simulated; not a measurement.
{"material": "amorphous Hf₇₆Al₁₉Nb₅ oxide", "nominal_atomic_percent": {"Al": 6.48, "Hf": 25.94, "Nb": 1.71, "O": 65.87}, "how_its_cells_were_made": "The learned potential PET-MAD-S 1.6 cooled 6 melts of about 99 atoms (starting temperature 4200 to 4500 K) at 91 to 99 K/ps, with its pressure corrected to DFT's, to 45% of their starting temperature, and then to 300 K in a few ps. VASP, in r²SCAN+rVV10 without spin, then relaxed each glass's atoms and volume at 0 K. Springs kept the hot anions from pairing. So fast a quench leaves more disorder than a real glass has, and the composition may really crystallise or unmix.", "cell": "Number 1 of 6. One cell's values scatter about the glass's.", "atoms_in_the_cell": {"Al": 6, "Hf": 26, "Nb": 2, "O": 66}, "structure": {"method": "A learned potential's quench, last relaxed in r²SCAN+rVV10 by our DFT code.", "cubic_cell_side_angstrom": 10.635, "positions_angstrom": {"Al": [[10.34, 7.3, 1.21], [7.72, 9.84, 5.28], [9.01, 7.57, 3.57], [7.71, 1.53, 7.62], [4.8, 5.55, 6.23], [3.78, 3.42, 3.86]], "Hf": [[2.7, 1.39, 1.46], [2.57, 6.48, 2.98], [9.92, 4.05, 7.36], [5.89, 7.67, 3.3], [8.06, 6.42, 6.12], [10.62, 10.62, 3.26], [2.37, 8.86, 0.37], [10.39, 3.92, 3.94], [3.75, 8.35, 5.45], [6.08, 3.74, 8.24], [0.37, 8.9, 6.11], [0.25, 7.14, 8.82], [7.6, 9.24, 8.34], [4.8, 4.43, 0.97], [10.28, 10.28, 9.53], [1.83, 5.6, 5.98], [5.96, 7.6, 10.52], [5.32, 0.84, 10.35], [7.89, 9.84, 1.61], [2.38, 3.33, 9.01], [0.31, 1.43, 6.01], [8.28, 5.57, 9.74], [2.6, 0.33, 7.91], [7.2, 2.03, 2.92], [3.53, 6.34, 8.93], [7.72, 5.2, 2.21]], "Nb": [[5.47, 1.07, 5.57], [10.3, 3.04, 0.37]], "O": [[8.66, 4.07, 0.58], [3.46, 6.62, 6.79], [0.11, 3.57, 9.22], [0.54, 10.58, 7.43], [5.12, 9.8, 5.01], [6.65, 0.86, 1.31], [10.18, 6.12, 10.42], [1.23, 10.3, 4.84], [9.28, 4.9, 5.56], [4.22, 4.43, 7.87], [6.9, 0.08, 6.81], [8.86, 0.74, 2.54], [6.42, 2.48, 6.64], [9.25, 2.18, 6.79], [9.74, 8.75, 2.37], [6.51, 1.9, 9.08], [3.28, 4.74, 10.26], [1.66, 2.09, 7.53], [5.13, 7.3, 8.66], [6.39, 3.67, 1.97], [1.4, 10.45, 1.85], [3.76, 1.61, 9.07], [8.67, 0.35, 8.5], [1.29, 5.25, 3.98], [5.28, 6.95, 5.16], [1.6, 5.06, 8.01], [7.53, 7.34, 9.07], [5.29, 2.42, 4.1], [8.12, 3.88, 8.43], [6.48, 5.25, 6.76], [6.13, 5.0, 10.01], [1.48, 7.35, 1.64], [3.62, 4.72, 2.59], [7.62, 8.86, 3.69], [9.66, 6.2, 2.55], [0.31, 3.56, 2.0], [9.68, 7.6, 5.16], [3.65, 4.57, 5.23], [3.94, 7.4, 0.3], [2.04, 7.44, 4.76], [0.22, 8.55, 10.55], [7.56, 6.38, 3.97], [3.9, 8.0, 3.25], [2.75, 2.17, 3.24], [8.47, 3.57, 3.35], [0.83, 7.09, 6.88], [9.3, 5.98, 7.89], [8.52, 9.48, 10.45], [7.11, 0.7, 4.4], [3.78, 10.41, 0.7], [9.79, 8.68, 8.1], [4.42, 2.43, 0.85], [2.13, 7.72, 9.23], [5.76, 6.14, 1.98], [7.81, 6.7, 0.79], [2.69, 9.25, 6.86], [7.55, 8.38, 6.43], [6.16, 8.79, 1.57], [9.49, 10.26, 5.29], [0.71, 3.6, 5.85], [3.85, 1.1, 6.38], [9.97, 1.24, 0.15], [5.98, 9.64, 9.59], [1.76, 10.35, 9.67], [1.72, 2.51, 0.12], [0.01, 1.88, 4.06]]}}, "density": {"method": "The volume that VASP's r²SCAN+rVV10 gave after the learned potential's quench.", "known_error": "It was 4% from the measured density (root mean square) in 45 oxide glasses and dense films.", "g_per_cm3": 8.34}, "thermal_conductivity": {"method": "Calculated by the harmonic theory of Allen and Feldman, in r²SCAN+rVV10 without spin, by our plane-wave PAW DFT code. That relaxed the cell's atoms again at its volume, to 0.003 eV/Å, and found its force constants by perturbation theory, at 500 eV and Γ. They were interpolated to 4×4×4 wavevectors, with the long-ranged forces of the Born charges. A mode's diffusivity sums its couplings to the others by the heat flux, and we gave that sum's delta function a Gaussian's standard deviation of 1.2 meV, which is four spacings of the lower half of the modes. The modes have Bose–Einstein statistics, and the structure is frozen at every temperature. Anharmonicity, the long free paths of sound waves, any electrons' heat and a film's interfaces are left out.", "known_error": "It usually reads low, and it failed its check on films. For about 55 bulk oxide glasses at room temperature, it gave a median 0.8 of the measured value, and 0.65 to 1.1 for eight in ten. About a quarter of those were measured as diffusivities, which we multiplied by our own heat capacities. For 19 oxide and nitride films the median was 0.8 too, but that range was 0.5 to 1.6, and it predicted the changes between one laboratory's films no better than assuming none. In–Zn and In–Ga–Zn oxides read 0.45 to 0.75, and no oxide of Hf or Zr could be checked. Other temperatures are nearly unchecked, and the cold values can be much lower still, as Si₃N₄'s was at 100 K.", "cautions": ["Some of these results are doubtful; see the notes after them."], "at_300_k_w_per_m_k": 0.839, "along_x_y_and_z_at_300_k_w_per_m_k": [0.796, 0.876, 0.845], "by_temperature_w_per_m_k": {"100 K": 0.399, "150 K": 0.558, "200 K": 0.681, "250 K": 0.773, "300 K": 0.839, "400 K": 0.923, "500 K": 0.97, "600 K": 0.998}, "notes_on_the_results": {"cautions": ["In this cell, some interpolated modes away from Γ are imaginary, and are left out."]}}, "dielectric_response": {"method": "Perturbation theory in r²SCAN+rVV10 by our DFT code, on a shifted 2×2×2 mesh, with the ions' part from the harmonic modes at Γ. One soft mode can dominate that part in a cell.", "known_error": "These weren't themselves checked against measurements. In 356 oxide cells both constants were a median 2% above those of a method in VASP, whose static constant erred by about 25% against measured oxides. That one was 1.6 to 1.8 times too high for five of nine films with much La or Zr, and only 0.4 to 0.6 of the four highest measured constants, those of Nb₂O₅, SrTa₂O₆, LaLuO₃ and a bismuth borate.", "electronic_dielectric_constant": 4.25, "static_dielectric_constant": 19.9, "mean_born_charges_e": {"Al": 3.07, "Hf": 5.0, "Nb": 5.73, "O": -2.42}}, "run_times": ["r²SCAN+rVV10 relaxation, perturbation theory with a field and Allen–Feldman sums in our DFT code (100 atoms): 850 s on 16 vCPUs (AMD EPYC)."]}